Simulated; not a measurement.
{"formula": "K2SO4", "space_group": "Pnma", "property": "the elastic constants, and the bulk, shear and Young's moduli", "method": {"name": "small strains, starting from the crystal as relaxed in BEEF-vdW", "program": "VASP 6.6.1", "run_in": "BEEF-vdW", "as_run": ["VASP strained the relaxed crystal, in BEEF-vdW."], "in_general": "The cell is strained slightly along each independent direction, its atoms are relaxed, and the elastic constants are read from the stresses, in the ground state's own method and magnetic order. The moduli are Hill's means for a dense polycrystal at 0 K. They say how a perfect crystal gives at first, and nothing of when it yields or breaks. Our DFT code, VASP or ABINIT gives the forces and stresses, and our own scripts fit the constants to them. Outside our DFT code they also relax the atoms, and they correct VASP's stress for its cutoff."}, "notes": ["VASP strained the relaxed crystal, in BEEF-vdW."], "structure": {"cell": {"a": 7.661, "b": 5.907, "c": 10.321}, "sites": [["K", "4c", 0.0094, 0.25, 0.201], ["K", "4c", 0.3277, 0.25, 0.9117], ["S", "4c", 0.2672, 0.25, 0.5806], ["O", "4c", 0.2015, 0.25, 0.4436], ["O", "4c", 0.4613, 0.25, 0.5827], ["O", "8d", 0.1998, 0.0431, 0.6478]], "relaxed_in": "BEEF-vdW", "starting_structure": "a measured one from the Crystallography Open Database"}, "values": {"bulk_modulus_in_GPa": 29, "shear_modulus_in_GPa": 15, "Young's_modulus_in_GPa": 39}, "notes_on_the_results": {"notes": ["Elastic constants in GPa (atoms relaxed under strains of about 1%, x along a and y in the plane of a and b): C₁₁ = 50.5, C₁₂ = 19.8, C₁₃ = 18.7, C₂₂ = 48.3, C₂₃ = 18.0, C₃₃ = 50.5, C₄₄ = 11.3, C₅₅ = 17.1, C₆₆ = 17.5.", "A polycrystal, by Hill's mean: bulk modulus 29.1 GPa, shear modulus 15.2 GPa, Young's modulus 38.8 GPa, Poisson's ratio 0.28."]}, "run_times": {"this_calculation": ["The learned potential PET-OMat, finite-difference Hessian to precondition DFT's relaxation, 7 runs (28 atoms): 11 to 13 s each on 4 vCPUs (Intel Xeon), summing to 82 s.", "VASP, BEEF-vdW relaxation in a fixed cell for the elastic constants, 7 runs (28 atoms, 54 k-points): from 3.1 min (2 steps) to 34 min (5 steps) on 32 vCPUs, summing to 1.9 h.", "Together these used 61 vCPU-hours."]}}